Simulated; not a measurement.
{"formula": "SrI2", "space_group": "Pnma", "property": "Bader charges", "method": {"name": "r²SCAN+rVV10, with Bader's analysis of the density", "program": "our DFT code", "known_error": "In our tests on over 100 crystals, our DFT code's and VASP's mean charges of an element differed by 0.01 e in the median, and by about 0.3 e at most, in perchlorates, where our DFT code's match a calculation with all the electrons."}, "notes": ["A Bader charge is not an oxidation state: in a salt it's usually smaller, and in an alloy it also counts how the atoms share the space.", "Our own script averages the atoms' charges, and gives any maximum of the density on a bond between two like atoms of a non-metal or metalloid to those atoms.", "The values leave out spin–orbit coupling.", "The remaining notes are on the crystal's structure and ground state.", "The gap of a halide in r²SCAN+rVV10 is typically 25 to 35% too narrow, by our tests.", "With spin–orbit coupling a gap in r²SCAN+rVV10 is usually too narrow, so it needn't be nearer the real one than the gap without."], "values": {"mean_charges_e": {"Sr": 1.56, "I": -0.78}, "mean_basin_volumes_Å3": {"Sr": 20.7, "I": 52.0}}, "structure": {"cell": {"a": 12.339, "b": 4.886, "c": 8.42}, "sites": [["Sr", "4c", 0.1712, 0.25, 0.13], ["I", "4c", 0.3808, 0.25, 0.8816], ["I", "4c", 0.3931, 0.25, 0.3726]], "relaxed_in": "r²SCAN+rVV10", "starting_structure": "a measured one from the Crystallography Open Database"}, "ground_state": {"method": "r²SCAN+rVV10", "program": "our DFT code", "energy_above_hull_meV_per_atom": 0, "magnetic_order": "none"}, "run_times": {"this_property": ["Our DFT code, r²SCAN+rVV10 single point with Bader charges (12 atoms, 96 k-points): 38 s on 4 vCPUs (AMD EPYC)."]}}